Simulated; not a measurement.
{"property": "local vibrational modes of a defect", "host": "bulk hexagonal BN", "formula": "BN", "defect": "C on a site of B paired with C on a site of B", "symbol": "C_B–C_B", "charge": "+1", "space_group_of_the_host": "P6_3/mmc", "series": ["Local modes of C on a site of B paired with another defect, in bulk hexagonal BN", "Local modes of C_B–C_B in bulk hexagonal BN, by charge", "Local modes of C_B–C_B(+1) across hosts"], "method": "Every value is calculated by DFT, and not measured, in the plane-wave PAW program VASP 6.6.1, and is in the meta-GGA r²SCAN unless it's under another method's name. The cell has 96 sites, on the measured lattice (Wyckoff, Crystal Structures, volume 1, 1963), with one mean-value k-point, a cutoff of 500 eV and the PAW files B_GW, C_GW_new and N_GW_new. Its charge has a uniform background, and its forces no correction for that. Each run began with a rough one in PBEsol, from neutral atoms, whose mismatch in charge can set off a BRMIX warning there. The form and spin that it starts from were the lowest at this charge in HSE06, in a search of many sites, shapes and spins in our DFT code, on an earlier build, in which this charge is stable for some Fermi levels. That leaves out states whose carrier spreads into the host's bands. Such a search misses a lower form in about 4% of cases. r²SCAN relaxed that start, and moved each light atom (C#2 and C#1) by ±0.02 Å along three axes. The other force constants began as the perfect supercell's in r²SCAN, with guessed springs for new bonds. Those that a local mode needs were then calculated, by further moves along it, until at least 95% of it lay along calculated moves. That analysis is by our own code. To compare methods, the screened hybrid HSE06 and the GGAs PBEsol and RPBE were each set to relax the defect in that cell, and to move one light atom there along its stiffest axis. All keep that one lattice. Each method's own would change its values. There is no dispersion term, spin–orbit coupling, temperature or zero-point expansion of the lattice.", "lab_check": "For modes of heavier atoms, r²SCAN passed a check against 45 measured lines in semiconductors, with none in an oxide. It found no mode for one. Its harmonic values of the rest were 2.0% off on average and 9% at worst, and its changes between defects in one host were 8% off, with the right sign in 269 of the 270 that were over 3%. HSE06 was about 2% off, and PBEsol and RPBE 3 to 4% too low. Over both H and heavier atoms, 45 isotope shifts were 4.6% off. Most of the measured lines were read in abstracts, reviews and tables, and no mode in a gap of the host's bands was among them.", "known_error": "In 95 defects in oxides, nitrides and other crystals with wide gaps, a cell of about twice this size changed local modes by 0.5% on average and 2.6% at most, but for one that relaxed otherwise. A 2×2×2 k-mesh changed those of about 120 defects by 0.2% on average and 3% at most. Harder PAW files at 950 eV changed 115 defects' modes by 0.5% on average and 7% at most. Moving every atom changed three defects' by at most 0.2%. A mode near a band's edge can count as local in one cell and not in another, and one can be missed if it's weakly localised, above all in a gap, or if it lies mostly on a displaced neighbour. Under 1,000 cm⁻¹ HSE06's values, which come from its forces, are now and then rough. ", "definitions": "A local mode here lies outside the perfect crystal's phonon bands (over 1% above their top, or in a gap and 2.5% clear of them), and has at least 30% of its kinetic energy on the light atoms and their neighbours. The defect's other atoms may have modes of their own, which are given apart, and only where they were calculated and lie over 2% above the bands. The point group is that of the atoms within about 3 Å of the defect, to 0.05 Å. Modes that it makes degenerate are given as one, at their mean, since the cell's shape and its k-points can split them, and can lower the point group too. Wavenumbers are harmonic unless they're called anharmonic, and are for each element's commonest isotope. Whether a mode shows in infrared absorption or Raman scattering isn't calculated. A light atom's force constants and own wavenumbers are with every other atom held, along its three principal axes, and aren't lines of a spectrum. Its quartiles are those of the wavenumbers among which its kinetic energy along that axis is shared once all atoms move. Inside the host's bands these are rough, since they rest mostly on the perfect crystal's force constants, and are no sharp lines. A small v is a vacancy.", "structure_in_r²SCAN": {"shape": "One C lies on a 3-fold site of B, with 3 N at 1.39 to 1.40 Å. One C lies on a 3-fold site of B, with 3 N at 1.39 to 1.40 Å. Those two atoms are 2.45 Å apart.", "point_group": "C2v", "atoms_Å": {"C#1": "0.000 0.000 0.000", "C#2": "1.226 -2.119 -0.001", "N#3": "1.189 -0.728 -0.001", "N#4": "0.032 -2.839 0.000", "N#5": "-1.220 -0.674 0.000", "N#6": "2.437 -2.817 0.000", "N#7": "0.003 1.398 0.000"}, "largest_force_left_eV/Å": 0.009}, "electrons_in_r²SCAN": {"net_spin_μB": 1, "moments_in_the_atoms'_spheres_μB": {"C#1": 0.25, "C#2": 0.25, "N#3": -0.06}, "least_gap_within_one_spin_at_the_k_point_eV": 1.12, "energies_of_other_net_spins_above_it_unrelaxed_eV": {"3 μB": 3.91}}, "top_of_the_host's_phonon_bands_in_r²SCAN": "1541 cm⁻¹, from the force constants of a perfect cell of 168 sites. Those lack the long-range field of the longest longitudinal optical waves, which may lie higher, or in a gap. Without that field a gap among the optical bands can also close, and a mode in it then isn't listed.", "local_modes": "In r²SCAN none was found about C#2 and C#1, whose motion is shared among the host's own modes, or only weakly localised.", "light_atoms_in_r²SCAN": [{"atom": "C#2", "neighbours_Å": {"N#3": 1.392, "N#4": 1.394, "N#6": 1.398}, "principal_axes": [{"axis": "-0.96 -0.28 0.00", "force_constant_eV/Å²": 60.5, "own_wavenumber_cm⁻¹": 1171, "quartiles_cm⁻¹": [690, 1290, 1400]}, {"axis": "-0.28 0.96 0.00", "force_constant_eV/Å²": 59.6, "own_wavenumber_cm⁻¹": 1162, "quartiles_cm⁻¹": [710, 1280, 1370]}, {"axis": "0.00 0.00 1.00", "force_constant_eV/Å²": 8.46, "own_wavenumber_cm⁻¹": 438, "quartiles_cm⁻¹": [270, 450, 540]}]}, {"atom": "C#1", "neighbours_Å": {"N#5": 1.394, "N#3": 1.394, "N#7": 1.398}, "principal_axes": [{"axis": "-0.63 -0.78 0.00", "force_constant_eV/Å²": 60.5, "own_wavenumber_cm⁻¹": 1171, "quartiles_cm⁻¹": [710, 1290, 1380]}, {"axis": "-0.78 0.63 0.00", "force_constant_eV/Å²": 59.1, "own_wavenumber_cm⁻¹": 1157, "quartiles_cm⁻¹": [760, 1290, 1360]}, {"axis": "0.00 0.00 1.00", "force_constant_eV/Å²": 8.34, "own_wavenumber_cm⁻¹": 435, "quartiles_cm⁻¹": [270, 450, 540]}]}], "own_wavenumber_of_C#2_along_its_stiffest_axis": {"by_method_cm⁻¹": {"r²SCAN": 1171, "HSE06": 1189, "PBEsol": 1171, "RPBE": 1167}, "methods'_range_as_%_of_their_mean": 1.9}, "bonds_by_method_Å": {"mean from C#2 to N#3, N#4 and N#6": {"r²SCAN": 1.395, "HSE06": 1.392, "PBEsol": 1.392, "RPBE": 1.395}, "mean from C#1 to N#5, N#3 and N#7": {"r²SCAN": 1.395, "HSE06": 1.392, "PBEsol": 1.393, "RPBE": 1.396}}, "host_crystal": {"primitive_cell_Å": ["2.5040 0.0000 0.0000", "-1.2520 2.1685 0.0000", "0.0000 0.0000 6.6610"], "supercell_matrices": {"96 sites": [[3, 0, 1], [-3, 0, 1], [-2, -4, -1]]}}, "run_times": ["r²SCAN relaxation, force constants and local modes, in VASP, in the small cell (96 atoms): 1,553 s on 16 vCPUs (Intel Xeon).", "HSE06 relaxation and displacements, in VASP, in the small cell (96 atoms): 848 s on 32 vCPUs (AMD EPYC).", "PBEsol relaxation and displacements, in VASP, in the small cell (96 atoms): 195 s on 16 vCPUs (AMD EPYC).", "RPBE relaxation and displacements, in VASP, in the small cell (96 atoms): 299 s on 16 vCPUs (AMD EPYC).", "r²SCAN single point at another spin, in VASP, in the small cell (96 atoms): 152 s on 16 vCPUs (AMD EPYC)."]}